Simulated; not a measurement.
{"formula": "LaBiO3", "space_group": "C2/c", "property": "dielectric response", "method": {"name": "r²SCAN perturbation theory, at 0 K", "program": "dft", "known_error": "In our tests of r²SCAN on salts of Pb or Bi, without spin–orbit coupling, no electronic permittivity under 10 was compared with a measurement."}, "notes": ["The indices and the reflectance, at normal incidence, hold well below the gap and above the vibrations, and the polarisability is by Clausius and Mossotti's relation. A single permittivity is a mean over directions, and the single index and the reflectance follow from the mean electronic permittivity. The principal indices are listed lowest first, and the birefringence is their spread.", "Tensors have x along a and y in the plane of a and b, and a Born tensor is that of the atom at its site's listed position, with a row for each direction of the field. An element's sites are numbered in the structure's order.", "The listed frequencies are harmonic, at Γ and transverse, with each degenerate set given once. Stability away from Γ wasn't calculated.", "The remaining notes are on the crystal's structure and ground state.", "With spin–orbit coupling a gap in r²SCAN is usually too narrow, so it needn't be nearer the real one than the gap without."], "caution": "Some of these results are doubtful; see the notes after them.", "values": {"static_permittivity": null, "electronic_permittivity": 4.17, "ionic_permittivity": null, "refractive_index": 2.04, "principal_refractive_indices": [1.977, 2.067, 2.079], "birefringence": 0.102, "reflectance_below_the_gap": 0.117, "electronic_polarisability_Å3_per_formula_unit": 11.8, "static_permittivity_tensor": null, "electronic_permittivity_tensor": [[4.28, 0, -0.02], [0, 3.91, 0], [-0.02, 0, 4.31]], "born_charges_e": [{"site": "La1", "mean": 4.28, "tensor": [[3.53, -1.11, -0.53], [-1.19, 4.25, 0.09], [-0.26, -0.2, 5.05]]}, {"site": "La2", "mean": 4.12, "tensor": [[4.93, 0, 0.36], [0, 3.89, 0], [-0.05, 0, 3.54]]}, {"site": "Bi", "mean": 3.09, "tensor": [[3.34, -0.34, 0.02], [-0.37, 2.42, -0.17], [0.03, -0.22, 3.51]]}, {"site": "O1", "mean": -2.45, "tensor": [[-2.54, -0.39, 0.25], [0.06, -2.18, -0.05], [0.25, -0.51, -2.64]]}, {"site": "O2", "mean": -2.39, "tensor": [[-1.72, 0.58, 0.22], [0.38, -2.02, 0.48], [0.18, 0.18, -3.44]]}, {"site": "O3", "mean": -2.45, "tensor": [[-3.31, -0.06, -0.4], [0.52, -2.3, 0.69], [-0.31, 0.77, -1.73]]}], "infrared_active_frequencies_cm-1": [30, 43, 54, 58, 86, 101, 126, 127, 141, 143, 159, 168, 172, 174, 187, 195, 217, 283, 300, 311, 334, 352, 367, 393, 395, 437, 453, 523, 544, 558], "permittivity_that_each_adds": null, "other_optical_frequencies_cm-1": [42, 42, 68, 73, 88, 101, 102, 131, 152, 160, 194, 218, 230, 275, 308, 332, 334, 372, 374, 417, 423, 439, 456, 486, 533, 564, 606], "highest_polar_longitudinal_frequency_cm-1": 602}, "structure": {"cell": {"a": 10.964, "b": 6.591, "c": 11.242, "beta": 108.61}, "sites": [["La", "4c", 0.25, 0.25, 0], ["La", "4e", 0, 0.2439, 0.25], ["Bi", "8f", 0.1347, 0.3526, 0.6375], ["O", "8f", 0.074, 0.3449, 0.0788], ["O", "8f", 0.1491, 0.4564, 0.8185], ["O", "8f", 0.1819, 0.0482, 0.3651]], "relaxed_in": "r²SCAN", "starting_structure": "a calculated one from the Alexandria database"}, "ground_state": {"method": "r²SCAN", "program": "dft", "energy_above_hull_meV_per_atom": 89, "magnetic_order": "none"}, "notes_on_the_results": {"notes": ["The static permittivity is too unsure to count as a result. It rests on a polar vibration so soft, at 30 cm⁻¹, that a small error in the forces would change it by more than a fifth. As calculated, the static permittivity would be 11.6 along b, and from 18.0 to 39.9 in the plane of a and c, with a mean of 23.2. The polar vibrations' mean frequency, weighted by what each adds and taken over inverse squares, is only roughly 44 cm⁻¹.", "The lowest optical vibration's kinetic energy is 56% O, 28% La and 16% Bi, and the highest one's 95% O.", "The structure's symmetry forbids piezoelectricity.", "The remaining notes are on the crystal's structure and ground state.", "The crystal's relaxation began in space group Cc with 20 atoms in the primitive cell, and ended within 0.03 Å of the higher symmetry of space group C2/c.", "Another structure of this formula, one built by analogy with a form of LaAsO₃, in space group P2_1/m, lies 10 meV per atom below the crystal.", "Without spin–orbit coupling, a wide gap in r²SCAN of an oxide of Bi is typically within about 10% of the measured edge of absorption."]}, "run_times": {"this_property": ["r²SCAN DFPT Γ-point phonons, permittivity and Born charges with their ground state (20 atoms, 30 k-points, further k-points of its own for the field's response): 2.5 min on 16 vCPUs (Intel Xeon).", "r²SCAN DFPT Γ-point phonons with their ground state (20 atoms, 96 k-points): 96 s on 16 vCPUs (AMD EPYC).", "Together these used 65 vCPU-minutes."]}}